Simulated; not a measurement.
{"formula": "HfZr2Pd4As4", "space_group": "Pm", "property": "orbital make-up of the electronic states", "method": {"name": "r²SCAN, with Löwdin's projections of the states", "program": "our DFT code", "known_error": "In our tests on 61 crystals, our DFT code and VASP agreed within 0.05 eV on a centre and 1 point on a share nine times in ten, but another choice of orbitals often changes a share by 10 to 60% of itself, and typically moves a centre by 0.1 eV, or by 0.3 for an early metal's d and 0.7 for a metal's p."}, "notes": ["Our DFT code projects the states on free atoms' orbitals, made orthogonal by Löwdin's method, and our own script averages over energy, so counts and shares are approximate.", "A shell's centre is the mean energy of the middle 80% of its filled states, over all its element's atoms, and its marks are the means around their 10% and 90% points. Its count includes its share of the bonds, so a formally empty shell has one too.", "Energies are from the Fermi level, and states are counted down to −12 eV, or −17 for Hf 5d, Zr 4d, As 4s and As 4p. A shell may have gaps between its marks, so its centre is a mean and needn't be a level. Weight in a distant band can pull a mark far out, and the centre too.", "Densities of states are of both spins, and are converged to about 5%, except beside narrow peaks and in dips. Those at the Fermi level are averaged over about 0.1 eV, so beside a steep edge they take in its tail.", "The rest of the states lies in shells that aren't named, such as most elements' outer s, or in no orbital, as between the atoms. Most metals' empty p shells aren't projected on, so their neighbours' counts and shares take in part of that weight.", "These states are calculated without spin–orbit coupling, which would split Hf 5d."], "structure": {"cell": {"a": 6.616, "b": 3.915, "c": 7.697, "beta": 90.46}, "sites": [["Hf", "1a", 0, 0, 0], ["Zr", "1a", 0.4948, 0, 0.1314], ["Zr", "1b", 0.5741, 0.5, 0.5101], ["Pd", "1a", 0.4063, 0, 0.7582], ["Pd", "1a", 0.8936, 0, 0.3814], ["Pd", "1b", 0.1844, 0.5, 0.2595], ["Pd", "1b", 0.6774, 0.5, 0.8798], ["As", "1a", 0.2901, 0, 0.4461], ["As", "1a", 0.8148, 0, 0.6961], ["As", "1b", 0.2694, 0.5, 0.936], ["As", "1b", 0.785, 0.5, 0.194]], "relaxed_in": "r²SCAN", "starting_structure": "a calculated one from the Open Quantum Materials Database"}, "values": {"filled_shells": {"Hf 5d": {"electrons_per_atom": 3.0, "centre_eV": -3.16, "lower_mark_eV": null, "upper_mark_eV": -0.8}, "Zr 4d": {"electrons_per_atom": 3.0, "centre_eV": -2.96, "lower_mark_eV": -7.4, "upper_mark_eV": -0.8}, "Pd 4d": {"electrons_per_atom": 9.2, "centre_eV": -3.7, "lower_mark_eV": -5.6, "upper_mark_eV": -1.7}, "As 4s": {"electrons_per_atom": 1.5, "centre_eV": -12.02, "lower_mark_eV": -12.9, "upper_mark_eV": -7.3}, "As 4p": {"electrons_per_atom": 3.7, "centre_eV": -4.08, "lower_mark_eV": -6.3, "upper_mark_eV": -1.2}}, "states_at_the_fermi_level_per_eV_per_atom": 0.098, "mean_states_per_eV_per_atom_in_ranges_from_the_fermi_level": {"−1.5 to 0 eV": 0.47, "−0.3 to 0 eV": 0.12, "0 to 0.3 eV": 0.14, "0 to 1.5 eV": 0.47}, "shares_at_the_fermi_level_percent": {"Zr 4d": 32, "Pd 4d": 23, "As 4p": 22, "Hf 5d": 16, "As 4s": 1, "the rest": 5}, "states_at_the_fermi_level_per_eV_per_atom_of_its_element": {"Hf 5d": 0.18, "Zr 4d": 0.17, "Pd 4d": 0.062, "As 4s": 0.004, "As 4p": 0.06}}, "ground_state": {"method": "r²SCAN", "program": "our DFT code", "energy_above_hull_meV_per_atom": 1, "magnetic_order": "none"}, "notes_on_the_results": {"notes": ["Part of Hf 5d lies far down, among the s bands, which pull its lower mark down to −8.4 eV, so that isn't given as a value.", "Within 1.5 eV of the Fermi level the density of states, per eV and atom and averaged over about 0.1 eV, is highest (0.80) at −0.85 eV. Within 1.5 eV of the Fermi level it is lowest (0.091) at −0.05 eV."]}, "run_times": {"this_property": ["Our DFT code, r²SCAN single point with density of states (11 atoms, 270 k-points, 1,530-point k-mesh for the density of states): 2.0 min on 16 vCPUs (AMD EPYC)."]}}